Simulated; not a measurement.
{"formula": "Ba2Cd(BO3)2", "space_group": "C2/m", "property": "Bader charges", "method": {"name": "r²SCAN, with Bader's analysis of the density", "program": "our DFT code", "known_error": "In our tests on over 100 crystals, our DFT code's and VASP's mean charges of an element differed by 0.01 e in the median, and by about 0.3 e at most, in perchlorates, where our DFT code's match a calculation with all the electrons."}, "notes": ["A Bader charge is not an oxidation state: in a salt it's usually smaller, and in an alloy it also counts how the atoms share the space.", "Our own script averages the atoms' charges, and gives any maximum of the density on a bond between two like atoms of a non-metal or metalloid to those atoms.", "The remaining notes are on the crystal's structure and ground state.", "The gap in r²SCAN is typically 20 to 30% too narrow, by our tests."], "values": {"mean_charges_e": {"Ba": 1.62, "Cd": 1.37, "B": 2.39, "O": -1.56}, "mean_basin_volumes_Å3": {"Ba": 22.7, "Cd": 14.0, "B": 1.6, "O": 14.6}}, "structure": {"cell": {"a": 9.696, "b": 5.375, "c": 6.561, "beta": 118.63}, "sites": [["Ba", "4i", 0.2106, 0, 0.687], ["Cd", "2a", 0, 0, 0], ["B", "4i", 0.4396, 0, 0.241], ["O", "4i", 0.2816, 0, 0.1732], ["O", "8j", 0.0213, 0.278, 0.2741]], "relaxed_in": "r²SCAN", "starting_structure": "a calculated one from the Materials Project"}, "ground_state": {"method": "r²SCAN", "program": "our DFT code", "energy_above_hull_meV_per_atom": 0, "magnetic_order": "none"}, "run_times": {"this_property": ["Our DFT code, r²SCAN single point with Bader charges (11 atoms, 240 k-points): 32 s on 4 vCPUs (AMD EPYC)."]}}